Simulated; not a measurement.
{"formula": "MnCO3", "space_group": "P2/c", "property": "magnetocrystalline anisotropy and orbital moments", "method": {"name": "r²SCAN with spin–orbit coupling, by second variation with a local stand-in for r²SCAN's exchange–correlation kernel in the spins' response", "program": "dft", "known_error": "On insulators with first-row d³ or high-spin d⁵ ions in our tests, it missed the measured anisotropy by up to 0.35 meV per magnetic atom."}, "notes": ["Spin–orbit coupling is added to the collinear state by second variation. In r²SCAN the spin moments within atomic spheres are Mn ±4.24 μB. This calculation leaves out the U, so its moments and gap differ from the ground state's. Without spin–orbit coupling, and on a rough k-mesh, the gap is about 3.4 eV.", "The finest k-mesh has 384 points, with 123 empty bands and a smearing of 0.05 eV.", "The anisotropy is for 0 K, and includes the dipolar energy.", "The remaining notes are on the crystal's structure and ground state.", "A real form can lie above another if it is made at high pressure or temperature. DFT can also misrank two forms, as r²SCAN puts rutile above anatase, and hcp Co above bcc.", "In our tests on oxides of divalent Mn or Ni, the gap in r²SCAN with a U was mostly too narrow, by up to 1.8 eV.", "r²SCAN+U can choose the wrong magnetic order, or give one to a crystal that really has none."], "structure": {"cell": {"a": 3.81, "b": 4.796, "c": 6.105, "beta": 106.09}, "sites": [["Mn", "2e", 0, 0.1864, 0.25], ["C", "2f", 0.5, 0.6859, 0.25], ["O", "2f", 0.5, 0.4174, 0.25], ["O", "4g", 0.2365, 0.1789, 0.6158]], "relaxed_in": "r²SCAN+U (U = 1.7 eV on Mn)", "starting_structure": "a calculated one from the Materials Project"}, "values": {"anisotropy_constant_MJ_per_m3": 0.15, "anisotropy_energy_meV_per_magnetic_atom": 0.051, "easy_axis": "c", "hard_axis": "[1 0 0.17]", "direction_is_clear_of_the_known_error": false}, "ground_state": {"method": "r²SCAN+U", "program": "dft", "energy_above_hull_meV_per_atom": 35, "magnetic_order": "antiferromagnetic"}, "notes_on_the_results": {"notes": ["In the calculated order, spins are parallel out to 3.54 Å, and opposed in all of the Mn–Mn pairs at 3.81 Å and in none at 4.29 Å. The real crystal's pattern can be another.", "The easiest direction comes out as c. Spins along b cost 0.051 meV per magnetic atom more, and along [1 0 0.17], the hardest, 0.194. The barrier between the first two is K = 0.154 MJ/m³. In our tests on insulators semilocal functionals have missed by as much as this K, so which direction is easiest is in some doubt.", "In meV per magnetic atom, the energy along b less that along c is made of +0.0334 from spin–orbit coupling in second variation and +0.0180 from the dipolar fields of every atom's moment, an anion's too (without a sample's shape). Half the change in each element's spin–orbit energy is Mn +0.0348, C +0.0002, O −0.0010. That splits what two elements cause together equally between them, and would add up to the first part if second order were exact.", "Orbital moments within atomic spheres are all under 0.002 μB.", "The remaining notes are on the crystal's structure and ground state.", "The crystal's relaxation began in space group P-1 with 10 atoms in the primitive cell, and ended within 0.03 Å of the higher symmetry of space group P2/c.", "The crystal lies 35 meV per atom above another structure of this formula, a measured one (COD 2101387) in space group R-3c."]}, "run_times": {"this_property": ["r²SCAN single point with force-theorem magnetic anisotropy, 2 runs (20 atoms, 48 k-points, spin-polarised): 27 s and 88 s (384-point k-mesh for the non-self-consistent bands) on 16 vCPUs (AMD EPYC).", "pymatgen, Ewald sums of magnetic dipoles: 1 s on 4 vCPUs (AMD EPYC).", "Together these used 31 vCPU-minutes."]}}